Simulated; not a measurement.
{"material": "amorphous SiO₂/largely crystalline HfO₂ with an oxide layer of Hg", "family": "dipole layers between amorphous silica and largely crystalline hafnia", "design": {"dopant": "Hg", "codopant": null, "share": 50}, "added_cations_1e14_per_cm2": {"Hg": 7.26}, "method": "Learned potentials made this structure. NEP89 quenched the two films, and PET-MAD relaxed them, and then, with every mass set to 25 u, melted the middle of the stack at 5000 K, held it at 3200 K for 4.5 ps, cooled it to 1400 K in 9 ps and then to 100 K, and relaxed it. r²SCAN at 500 eV (PAW, Γ point, dipole correction) then relaxed it for up to 12 steps, towards 0.12 eV/Å. Atoms tagged 0 stayed where the potentials put them, and those tagged 2 moved as one body. The undoped stacks' and crystalline oxides' values were calculated beforehand in the DFT code, with the same PAW files. A threshold shift is the vacuum step of a blank, which is the same stack with a layer of HfO₂, less this stack's.", "check_against_measurements": "This method missed its check: for six elements, differences between mean shifts were 0.32 V off, where 0.25 was allowed and predicting no change gives 0.44. That supports a large change's direction, and not its size. The other quantities are unchecked. No measured shift was compared for Hg.", "limits": "There is no silicon channel, gate metal or fixed charge, and the layer was put at the interface by hand. The potentials have no explicit long-range electrostatics. PET-MAD's energies favour large dipoles more than r²SCAN's do, so it probably exaggerates differences between layers. The slab's free faces can set its gap. The melt's height is fixed by an assumed volume for each oxide, which the added thickness mostly repeats.", "note": "This is one small glass. Its step scatters from glass to glass by 0.6 to 1.2 V, depending on the layer, so only the mean of many is a prediction. A state's shares are as the DFT code divides it among the atoms, and another division would give other shares.", "zero_of_the_shifts": "The blank only adds HfO₂ to HfO₂, which should shift nothing, yet its vacuum step lies 0.26 ± 0.05 V from that of the stack with no layer, for an unknown cause. So the zero of these shifts is unsure by about that much, and those from the blank were mostly more negative than the measured ones.", "r2SCAN": {"vacuum_step_hafnia_less_silica_eV": -1.171, "slab_gap_eV": 1.693, "highest_filled_state_shares": {"O": 0.83, "Si": 0.0, "Hf": 0.0, "Hg": 0.16}, "lowest_empty_state_shares": {"O": 0.45, "Si": 0.03, "Hf": 0.01, "Hg": 0.51}, "threshold_shift_V": -0.124, "largest_force_left_eV_per_angstrom": 1.053, "dopants": {"Hg": {"effective_coordination_number": 2.17, "oxygen_bond_angstrom": 2.03, "share_of_its_oxygens_on_Si": 0.8, "share_of_its_oxygens_on_Hf": 0.27}}, "Si_O_Si_bridges": 40, "oxygens_on_one_Si": 16, "O_O_bonds": 0}, "structure_from_the_learned_potentials": {"cell_angstrom": [10.5, 10.5, 29.0], "elements": "O O Si O O O O Si O O O Si O O O Si O Si Si O O O O O O O Si O Si Si O O O Si O O Si O Si O Si O O O O Si O O Si O Si O O O O Si O O Si O O Si Si O O Si Si O Si Si O O O O Hf O O O O O O O O O Hf Hf O Hf Hf O O Hf O Hf O O O Hf O Hf Hf O O O O O O Hf Hf O O O Hf Hf O O Hf O Hf O O Hf O O O Hf O O O O Hf Hf O Hf O O O Hf O O O O Hf Hf O O Hg Hg O O Hg O Hg O Hg O Hg Hg O Hg", "tags": "1000100110000110010010110010011010101111100110011111001110000100111100112212111222122212111221121121212122212211121212112222122111122211211121211111111111111111", "positions_angstrom": [[6.323, 9.081, 9.874], [10.329, 9.98, 5.429], [3.38, 1.358, 6.132], [6.757, 5.049, 8.326], [0.916, 9.347, 9.777], [6.169, 8.656, 5.628], [4.841, 9.188, 7.811], [4.52, 8.006, 15.586], [5.92, 4.963, 13.654], [3.032, 5.545, 5.203], [8.821, 7.913, 5.504], [7.364, 7.682, 6.172], [7.902, 3.769, 6.357], [8.244, 7.273, 10.232], [3.17, 2.115, 10.31], [0.332, 0.782, 6.247], [10.494, 8.426, 7.537], [4.225, 2.095, 9.105], [10.331, 9.633, 8.626], [9.469, 2.91, 8.353], [9.397, 4.209, 10.81], [4.723, 3.605, 8.953], [4.635, 6.197, 9.315], [5.346, 0.941, 9.368], [10.488, 4.592, 6.648], [1.016, 7.548, 5.238], [10.277, 3.48, 9.677], [3.54, 8.05, 5.866], [9.413, 3.357, 6.792], [5.96, 5.381, 15.232], [9.458, 3.173, 13.26], [0.295, 0.471, 7.85], [0.581, 2.278, 10.438], [10.304, 8.426, 5.907], [4.344, 8.78, 14.155], [1.853, 0.997, 5.811], [2.155, 9.464, 10.804], [7.745, 0.709, 15.269], [2.25, 4.251, 13.071], [9.041, 5.723, 13.077], [1.915, 1.868, 11.267], [9.912, 2.078, 5.925], [6.963, 6.157, 5.868], [5.962, 4.631, 11.014], [0.868, 4.578, 9.117], [3.625, 4.202, 5.97], [1.872, 6.428, 7.369], [3.609, 9.616, 10.048], [7.708, 8.42, 9.272], [5.904, 8.598, 16.273], [5.566, 4.898, 9.448], [1.867, 0.301, 11.684], [3.558, 1.579, 7.739], [3.666, 2.724, 5.28], [3.661, 4.67, 12.316], [5.029, 9.841, 9.277], [4.684, 6.373, 15.459], [4.324, 0.111, 5.665], [2.386, 6.914, 5.885], [5.187, 4.408, 6.337], [7.48, 7.823, 7.771], [8.351, 0.407, 16.73], [4.714, 9.126, 6.209], [2.556, 3.998, 7.193], [7.347, 10.338, 17.912], [9.812, 4.509, 12.388], [5.247, 4.188, 12.419], [2.124, 2.644, 12.677], [6.7, 4.818, 6.714], [1.29, 4.928, 7.605], [2.233, 8.158, 11.748], [8.807, 9.658, 9.151], [6.362, 5.748, 23.732], [1.112, 8.502, 21.972], [2.867, 3.292, 18.617], [1.103, 5.774, 21.78], [9.419, 9.705, 16.666], [2.893, 1.875, 20.033], [1.008, 7.17, 17.734], [4.615, 8.504, 21.96], [4.614, 0.529, 21.775], [6.362, 0.498, 23.728], [2.754, 7.146, 19.824], [2.859, 5.749, 23.726], [9.864, 9.622, 22.269], [8.11, 1.785, 23.365], [2.854, 4.607, 20.203], [8.11, 7.034, 23.362], [1.122, 0.728, 19.636], [10.214, 3.779, 16.268], [9.847, 1.894, 19.872], [4.612, 1.786, 23.359], [4.61, 3.252, 21.97], [4.669, 0.791, 19.63], [6.264, 4.645, 20.056], [9.861, 8.187, 23.797], [6.088, 4.054, 16.173], [8.119, 0.819, 19.642], [6.359, 8.189, 23.784], [4.609, 6.052, 19.708], [4.611, 7.039, 23.354], [8.127, 7.59, 18.13], [6.359, 2.939, 23.793], [6.388, 9.906, 20.145], [1.107, 3.25, 21.969], [9.858, 5.745, 23.732], [8.117, 8.499, 21.972], [2.924, 8.611, 18.383], [9.857, 4.368, 22.262], [9.858, 2.937, 23.79], [9.926, 7.12, 19.812], [9.925, 4.603, 20.07], [8.137, 6.029, 19.606], [2.858, 4.37, 22.262], [9.719, 9.829, 19.905], [2.865, 8.188, 23.783], [6.288, 8.584, 18.393], [9.865, 0.496, 23.741], [10.004, 3.346, 18.244], [3.114, 8.258, 16.37], [2.859, 2.938, 23.789], [2.864, 9.621, 22.258], [8.117, 0.523, 21.784], [4.612, 5.774, 21.776], [8.096, 4.473, 18.248], [1.11, 1.785, 23.361], [2.866, 0.497, 23.726], [1.128, 0.43, 15.161], [4.654, 7.392, 18.229], [1.274, 4.602, 18.196], [6.132, 3.589, 18.209], [6.361, 4.37, 22.264], [8.108, 3.245, 21.969], [1.108, 7.036, 23.361], [8.729, 1.744, 17.61], [4.531, 2.202, 18.072], [8.109, 5.773, 21.78], [1.089, 5.966, 19.66], [1.229, 2.109, 18.134], [2.876, 9.886, 20.163], [1.107, 0.527, 21.78], [4.534, 9.903, 18.241], [6.368, 9.621, 22.258], [10.0, 8.544, 18.234], [7.289, 6.292, 15.444], [2.321, 4.532, 14.651], [3.412, 6.903, 10.702], [0.101, 1.846, 14.265], [5.38, 2.596, 12.701], [6.501, 2.002, 19.585], [7.329, 8.576, 14.529], [0.943, 4.882, 12.351], [8.887, 5.025, 15.466], [1.21, 9.754, 18.248], [1.648, 5.864, 16.079], [4.431, 4.709, 18.208], [6.574, 1.834, 14.095], [8.178, 7.686, 12.274], [6.416, 7.136, 19.93], [2.684, 9.961, 14.419]]}, "structure_after_r2SCAN": {"cell_angstrom": [10.5, 10.5, 29.0], "elements": "O O Si O O O O Si O O O Si O O O Si O Si Si O O O O O O O Si O Si Si O O O Si O O Si O Si O Si O O O O Si O O Si O Si O O O O Si O O Si O O Si Si O O Si Si O Si Si O O O O Hf O O O O O O O O O Hf Hf O Hf Hf O O Hf O Hf O O O Hf O Hf Hf O O O O O O Hf Hf O O O Hf Hf O O Hf O Hf O O Hf O O O Hf O O O O Hf Hf O Hf O O O Hf O O O O Hf Hf O O Hg Hg O O Hg O Hg O Hg O Hg Hg O Hg", "tags": "1000100110000110010010110010011010101111100110011111001110000100111100112212111222122212111221121121212122212211121212112222122111122211211121211111111111111111", "positions_angstrom": [[6.308, 9.128, 9.89], [10.329, 9.98, 5.429], [3.38, 1.358, 6.132], [6.757, 5.049, 8.326], [0.909, 9.273, 9.759], [6.169, 8.656, 5.628], [4.841, 9.188, 7.811], [4.807, 7.572, 15.398], [6.377, 4.487, 13.503], [3.032, 5.545, 5.203], [8.821, 7.913, 5.504], [7.364, 7.682, 6.172], [7.902, 3.769, 6.357], [7.998, 7.224, 10.137], [3.217, 2.044, 10.289], [0.332, 0.782, 6.247], [10.494, 8.426, 7.537], [4.255, 2.085, 9.08], [10.331, 9.633, 8.626], [9.469, 2.91, 8.353], [9.584, 4.151, 10.928], [4.723, 3.605, 8.953], [4.868, 6.166, 9.649], [5.368, 0.93, 9.335], [10.488, 4.592, 6.648], [1.016, 7.548, 5.238], [10.341, 3.425, 9.668], [3.54, 8.05, 5.866], [9.413, 3.357, 6.792], [6.23, 4.91, 15.065], [9.895, 2.93, 13.28], [0.295, 0.471, 7.85], [0.649, 2.214, 10.407], [10.304, 8.426, 5.907], [4.593, 8.352, 13.981], [1.853, 0.997, 5.811], [2.147, 9.373, 10.783], [7.863, 0.197, 15.138], [2.574, 4.005, 13.043], [9.578, 5.537, 13.268], [1.977, 1.749, 11.23], [9.912, 2.078, 5.925], [6.963, 6.157, 5.868], [6.242, 4.254, 10.938], [0.879, 4.566, 9.118], [3.625, 4.202, 5.97], [1.872, 6.428, 7.369], [3.604, 9.555, 10.052], [7.644, 8.478, 9.241], [6.168, 8.051, 16.174], [5.669, 4.796, 9.504], [1.848, 0.201, 11.652], [3.558, 1.579, 7.739], [3.666, 2.724, 5.28], [3.998, 4.394, 12.332], [5.005, 9.841, 9.274], [5.0, 5.936, 15.191], [4.324, 0.111, 5.665], [2.386, 6.914, 5.885], [5.187, 4.408, 6.337], [7.48, 7.823, 7.771], [8.54, -0.111, 16.54], [4.714, 9.126, 6.209], [2.556, 3.998, 7.193], [7.706, 9.701, 17.783], [10.238, 4.25, 12.46], [5.532, 3.786, 12.327], [2.312, 2.442, 12.656], [6.7, 4.818, 6.714], [1.29, 4.928, 7.605], [2.19, 8.083, 11.755], [8.817, 9.63, 9.194], [6.553, 5.221, 23.59], [1.303, 7.975, 21.829], [3.065, 2.784, 18.466], [1.294, 5.247, 21.638], [9.597, 9.111, 16.281], [3.107, 1.378, 19.891], [1.198, 6.719, 17.625], [4.806, 7.977, 21.818], [4.805, 0.002, 21.632], [6.553, -0.029, 23.585], [2.925, 6.652, 19.671], [3.05, 5.222, 23.584], [10.055, 9.095, 22.127], [8.301, 1.258, 23.222], [3.046, 4.108, 20.047], [8.302, 6.507, 23.22], [1.35, 0.221, 19.518], [10.441, 3.026, 16.162], [10.045, 1.378, 19.756], [4.803, 1.26, 23.216], [4.801, 2.726, 21.827], [4.872, 0.287, 19.49], [6.458, 4.117, 19.897], [10.052, 7.66, 23.654], [6.336, 3.618, 16.027], [8.331, 0.283, 19.524], [6.55, 7.662, 23.641], [4.783, 5.537, 19.576], [4.802, 6.512, 23.211], [8.352, 7.023, 17.924], [6.55, 2.412, 23.651], [6.584, 9.397, 19.988], [1.298, 2.723, 21.826], [10.05, 5.218, 23.59], [8.308, 7.972, 21.829], [3.121, 8.124, 18.229], [10.048, 3.842, 22.12], [10.049, 2.41, 23.647], [10.116, 6.618, 19.686], [10.104, 4.098, 19.93], [8.332, 5.466, 19.477], [3.049, 3.843, 22.12], [9.91, 9.3, 19.814], [3.056, 7.662, 23.641], [6.459, 8.065, 18.277], [10.056, -0.03, 23.598], [10.236, 2.787, 18.174], [3.385, 7.752, 16.206], [3.05, 2.411, 23.646], [3.056, 9.094, 22.116], [8.308, -0.004, 21.642], [4.804, 5.247, 21.634], [8.301, 3.92, 18.104], [1.301, 1.258, 23.218], [3.057, -0.03, 23.583], [1.356, -0.094, 15.105], [4.82, 6.895, 18.125], [1.449, 4.101, 18.052], [6.313, 3.085, 18.075], [6.552, 3.843, 22.121], [8.299, 2.719, 21.827], [1.299, 6.509, 23.218], [9.036, 1.127, 17.458], [4.73, 1.705, 17.925], [8.3, 5.246, 21.638], [1.299, 5.439, 19.541], [1.443, 1.586, 18.019], [3.074, 9.383, 19.985], [1.298, -0.0, 21.638], [4.756, 9.41, 18.088], [6.559, 9.095, 22.116], [10.178, 8.028, 18.226], [7.657, 5.732, 15.263], [2.565, 4.247, 14.615], [3.53, 6.859, 10.907], [0.488, 1.449, 14.229], [5.548, 2.192, 12.605], [6.734, 1.467, 19.368], [8.364, 7.679, 15.316], [1.316, 4.707, 12.279], [9.142, 4.349, 15.564], [1.348, 9.257, 18.109], [1.916, 5.563, 16.0], [4.622, 4.218, 18.053], [6.684, 1.3, 13.972], [8.676, 6.561, 11.844], [6.635, 6.6, 19.76], [2.921, 9.512, 14.298]]}, "run_times": ["melt and quench of 2 cells with the learned potential PET-MAD, 64 runs (160 atoms): 2,447 to 7,797 s each on 4 vCPUs (AMD EPYC, Intel Xeon).", "r²SCAN relaxation, 121 runs (160 atoms): 114 to 1,939 s each on 16 vCPUs (AMD EPYC, Intel Xeon).", "HSE06 single point, 3 runs (160 atoms): 553 to 1,151 s each on 16 vCPUs (AMD EPYC, Intel Xeon)."]}